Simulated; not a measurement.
{"formula": "Mg2Cd2TeSe3", "space_group": "C2", "property": "point defect", "of": {"defect": "Mg vacancy"}, "method": {"name": "r²SCAN+rVV10 supercell at one k-point, searched from several starting structures in PBEsol, corrected for its size, and set against HSE06's band edges", "program": "VASP 6.6.1, with our DFT code for the band edges and the permittivity, and pydefect 0.10.1 for the correction", "known_error": "This sort of defect wasn't checked systematically, but donors' levels deeper than 0.1 eV were 0.4 eV from measured ones on average, and anion vacancies' 0.6 eV, and localised holes were up to 0.8 eV too deep; formation energies were 0.5 eV off for Schottky and Frenkel pairs, nearly all in halides, and a like calculation of neutral oxygen vacancies was 0.8 eV off."}, "notes": ["Charges from +4 to −2 were calculated, in a supercell of 48 atoms whose images lie 11.5 Å apart. There, at one mean-value k-point, away from Γ, VASP relaxed 50 defect structures with PBEsol, and then, with r²SCAN+rVV10, the best at each charge that the defect held. A relaxation stops, often at its first step in the second functional, once it is predicted to gain under 4 meV more in the first or 8 meV in the second, and that gain is counted. One that runs out of steps may have up to 50 meV left. The size correction (after Kumagai and Oba) uses a static permittivity of 8.2 to 8.3 by axis.", "At a charge of 0 or above, the vacancy's holes can bond the anions around it in many ways. So further starting structures brought those anions together, or moved one towards the empty site. The most promising new structures, if any, were also relaxed in r²SCAN+rVV10, and count where it finds them clearly lower. A still lower one isn't ruled out.", "The remaining notes are on the crystal's structure and ground state.", "The gap in r²SCAN+rVV10 is typically 20 to 30% too narrow, by our tests.", "With spin–orbit coupling a gap in r²SCAN+rVV10 is usually too narrow, so it needn't be nearer the real one than the gap without."], "caution": "Some of these results are doubtful; see the notes after them.", "values": {"host_band_gap_eV": 2.38, "stable_charges": [2, -1, -2], "further_charges_may_be_stable": true, "transition_levels": [{"charges": "+2/-1", "above_valence_band_eV": null, "below_conduction_band_eV": null}, {"charges": "-1/-2", "above_valence_band_eV": 1.44, "below_conduction_band_eV": 0.95, "kind": "hole localised at the defect"}], "formation_energy_with_fermi_level_at_valence_band_top_eV": {"+4": 1.55, "+3": 1.11, "+2": 1.02, "0": 2.27, "-1": 2.89, "-2": 4.33}, "formation_energy_with_fermi_level_in_mid_gap_eV": 1.7, "growth_for_these_energies": {"favours_the_defect": "most", "chemical_potentials_from_elements_at_0_K_eV": {"Mg": -2.53}, "in_equilibrium_with": ["the phases into which the crystal would decompose, in its place", "elemental Te", "solid CdSe from the Materials Project", "solid CdTe from the Materials Project", "solid MgSe from the Materials Project"]}, "opposite_growth": {"chemical_potentials_from_elements_at_0_K_eV": {"Mg": -1.49}, "in_equilibrium_with": ["the phases into which the crystal would decompose, in its place", "elemental Cd", "solid CdSe from the Materials Project", "solid MgSe from the Materials Project"], "adds_to_formation_energy_eV": 1.03}, "unpaired_electrons": {"+2": 0, "-1": 1, "-2": 0}, "capture_of_a_carrier": {"charge_before": -1, "captures": "electron", "zero_phonon_line_eV": 0.95, "relaxation_energy_eV": 0.39, "mean_phonon_energy_meV": 18, "huang_rhys_factor": 21.3, "classical_barrier_to_nonradiative_capture_eV": 0.2, "emission_peak_if_radiative_eV": 0.56, "emission_width_at_300_K_eV": 0.34}}, "structure": {"cell": {"a": 13.672, "b": 6.128, "c": 6.129, "beta": 116.44}, "sites": [["Mg", "4c", 0.132, 0, 0.3975], ["Cd", "4c", 0.128, 0.4753, 0.8691], ["Te", "2a", 0, 0.7496, 0], ["Se", "2b", 0, 0.2245, 0.5], ["Se", "4c", 0.25, 0.2359, 0.2595]], "relaxed_in": "r²SCAN+rVV10", "starting_structure": "a calculated one from the Open Quantum Materials Database"}, "ground_state": {"method": "r²SCAN+rVV10", "program": "our DFT code", "energy_above_hull_meV_per_atom": 49, "magnetic_order": "none"}, "notes_on_the_results": {"notes": ["Aligned by the mean electrostatic potential, HSE06's valence-band top lies 0.28 eV below r²SCAN+rVV10's, and its conduction-band bottom 0.14 eV above r²SCAN+rVV10's, whose gap is 1.96 eV with the supercell's settings. These values leave out spin–orbit coupling, which narrows the ground state's gap by 0.15 eV. Unless it is said below, a deep level stays put while those edges move, so its depth changes by that edge's shift.", "The level (+2/−1) isn't settled, since if the localised hole comes out too deep, it comes out too near the valence band. The crossing (+2/−2) doesn't depend on that, and lies 0.83 eV above the valence-band top. At the level (−1/−2) the hole is localised on a single Te (one with 2 Cd and 1 Mg neighbours). Its energy is taken from the orbital that it empties, in the distorted cell with that orbital filled, since r²SCAN would spread it out, and moves with the valence-band top from r²SCAN to HSE06.", "At a charge of −2, its 3 nearest Se (at first 2.57 Å away) move about 0.15 Å inwards, and its nearest Te (at first 2.76 Å away) moves about 0.3 Å inwards. At a charge of +2, one Te atom nearby moves 3.2 Å, into the empty site, and then has 3 Se at 2.77 Å. At a charge of −1 the defect has the localised hole. 63% of its orbital is on one Te. The Te's bond to Mg, of 2.73 Å, lengthens by 0.08 Å, and its 2 bonds to Cd, of 2.74 Å, lengthen by 0.11 Å. The Te moves 0.30 Å relative to those neighbours.", "At a charge of 0 it or the atoms near it can rearrange, but the best such structure that was found misses being stable by 0.00 eV where it comes nearest: its 3 nearest Se (at first 2.57 Å away) move by 0.1 to 0.4 Å inwards, and its nearest Te (at first 2.76 Å away) moves about 0.7 Å inwards, and one Se and one Te have formed a bond of 2.63 Å.", "These energies put the crystal 49 meV per atom above its competing phases of other formulas, so it is taken as level with them, which narrows the chemical potentials' range or fixes them.", "At a charge of −1 the defect can capture an electron from the conduction-band bottom, which frees 0.95 eV. The atoms then move, by 5.7 amu^½ Å in mass-weighted distance, and give 0.39 eV to phonons, so the emission peaks at 0.56 eV. Of that relaxation, 0.11 eV is the correction for the cell's size, mostly for the ions' polarisation beyond it. The motion and its forces are only those within the cell. By the forces that set off that motion, the phonons' mean energy is 18 meV, and so the Huang–Rhys factor is 21. That makes the band 0.20 eV wide at half its height in the cold, and 0.34 eV at 300 K. The two states' parabolas cross 0.20 eV up, which is the classical barrier to capture without light. Any error in HSE06's gap passes into these energies. Stiff modes rule the phonons' mean energy, so the Huang–Rhys factor is a lower bound. In our tests in GaN, this method's emission peaks were 0.15 to 0.9 eV too low.", "These numbers aren't settled, and are only for information. Counted from the valence-band top, the runs put the level (+2/−1) at 0.62 eV.", "With the Fermi level less than 0.22 eV below the conduction-band bottom its energy is below zero, so it would form until it had pushed the Fermi level back.", "The size correction reaches 2.7 eV, so the energy at a charge of +4 is less sure. At a charge of +2 it has in effect become Te on Mg's site beside a vacancy of Te. No barrier to that change was calculated, so a plain vacancy may persist, with other levels. Only the nearest neighbours are listed, so longer bonds may be left out."]}, "run_times": {"this_property": ["Our DFT code, r²SCAN single point, 2 runs (8 atoms): 8 s (36 k-points) and 30 s (200 k-points) on 4 vCPUs.", "Our DFT code, r²SCAN single point with band energies (8 atoms, 36 k-points, bands at 106 k-points): 9 s on 16 vCPUs (AMD EPYC).", "Our DFT code, r²SCAN single point with band energies, 2 runs (8 atoms): 8 s (75 k-points, bands at 4 k-points) and 13 s (36 k-points, bands at 5 k-points) on 4 vCPUs.", "Our DFT code, HSE06 single point (8 atoms, 48 k-points): 44 s on 16 vCPUs (AMD EPYC).", "Our DFT code, r²SCAN DFPT Γ-point phonons, permittivity and Born charges with their ground state (8 atoms, 72 k-points, 7×7×7 k-mesh for the density and further k-points of its own for the field's response): 2.6 min on 16 vCPUs (AMD EPYC).", "pydefect, finite-size charge corrections, 49 runs: 2 to 4 s each on 4 vCPUs (AMD EPYC), summing to 2.4 min.", "Its runs, timed or not, include those on the perfect crystal, and any on an element, but not those behind its hull of competing phases."]}}